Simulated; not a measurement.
{"material": "amorphous Al₅₈Y₄₂ oxide", "family": "amorphous high-κ oxides", "design": {"base": "Al", "second": "Y", "second_percent": 42, "third": null, "third_percent": 0, "fourth": null, "fourth_percent": 0, "nitrogen": 0}, "nominal_atomic_percent": {"Al": 23.2, "O": 60.0, "Y": 16.8}, "method": "One cell of this glass, which learned potentials quenched from the melt and DFT then relaxed. One cell's values scatter about the glass's. Springs kept the hot anions from pairing. So fast a quench leaves more disorder than a real glass has, and the composition may really crystallise or unmix. VASP then calculated the cells in r²SCAN+rVV10 at one k-point, without spin. A cell counts as relaxed if no force is over 0.15 eV/Å. A learned potential proposes how the ions follow a strain or a field, and directions in which it slides are pinned. That can leave one cell's modulus a fifth too high. The moduli are Voigt's averages, an upper bound. Neighbours are counted within 1.32 times the cation's usual distance to its three nearest anions, and their means are over the cations. The mean bond length averages each kind of bond's median. The formation energy is from the elements' crystals and molecules, whose runs had their own cutoff and k-meshes, with no correction. The electrons' responses are plain r²SCAN's. The spectrum is of independent electrons on a finer mesh, with the empty bands raised by HSE06's shift. Tauc's line is fitted where α is 30,000 to 200,000 per cm, and no gap is given where it ends well below the cells' lowest transitions. The index is at 633 nm, from ε∞ in a finite field, with that spectrum's dispersion.", "check_against_measurements": {"summary": "Against measurements on dense films and bulk glasses of oxides and oxynitrides, this method's mean error, and its root-mean-square error in a change, were: density 1% low and 5% (45 cases); Young's modulus 18% low and 21% (29 cases); index 1% high and 3% (34 cases); dielectric constant κ 3% low and 37% (76 cases); Tauc gap 13% low and 23% (31 cases, and 1 with no value). Over amorphous materials of all sorts, they were 1% high and 2% for 50 bond lengths, and 1% high and 13% for 53 coordination numbers. No formation energy or thermal conductivity was compared.", "properties": {"density": {"bar": "met", "least_change_taken_as_resolved": "12%"}, "Young's modulus": {"bar": "missed, with an error in a change of 21% (23% among films), against a bar of 11% and 64% for predicting no change", "least_change_taken_as_resolved": "26%"}, "refractive index": {"bar": "missed, with an error in a change of 4.1% among films, against a bar of 3.5% and 19% for predicting no change", "least_change_taken_as_resolved": "7%"}, "dielectric constant κ": {"bar": "missed, with an error in a change of 37% (45% among films), against a bar of 15% and 90% for predicting no change", "least_change_taken_as_resolved": "57%"}, "Tauc gap": {"bar": "missed, with an error in a change of 23%, against a bar of 9% and 39% for predicting no change", "least_change_taken_as_resolved": "26%"}, "mean bond length": {"bar": "missed, with an error in a change of 2.7% among films, against a bar of 2% and 22% for predicting no change", "least_change_taken_as_resolved": "4%"}, "mean coordination number": {"bar": "missed, with an error in a change of 13% (15% among films), against a bar of 10% and 69% for predicting no change", "least_change_taken_as_resolved": "17%"}}}, "atoms_in_the_cell": {"Al": 23, "O": 60, "Y": 17}, "density_g_per_cm3": 4.087, "youngs_modulus_gpa": 121.886, "mean_coordination": 5.175, "mean_bond_length_angstrom": 2.043, "formation_energy_ev_per_atom": -3.501, "static_dielectric_constant": 12.901, "refractive_index": 1.811, "tauc_gap_ev": 5.894, "bulk_modulus_gpa": 108.088, "shear_modulus_gpa": 46.448, "electronic_dielectric_constant": 3.21, "hse06_gap_between_levels_at_gamma_ev": 5.444, "failures": [], "structure_from_the_learned_potential": {"cubic_cell_side_angstrom": 10.8, "positions_angstrom": {"Al": [[3.673, 6.223, 4.552], [5.601, 8.862, 4.14], [2.805, 10.099, 4.497], [1.22, 3.247, 0.715], [3.255, 4.78, 1.623], [9.455, 5.097, 7.585], [7.121, 1.44, 0.617], [6.05, 3.527, 2.502], [9.561, 8.052, 0.104], [3.472, 3.589, 9.734], [8.269, 7.587, 6.245], [3.505, 8.701, 10.264], [1.128, 5.108, 5.988], [0.155, 9.199, 5.982], [4.827, 0.273, 6.417], [0.879, 0.99, 3.101], [5.381, 5.253, 0.045], [2.821, 2.534, 7.427], [6.405, 5.126, 5.157], [5.067, 4.81, 7.917], [1.173, 5.656, 2.926], [3.518, 8.009, 2.254], [1.016, 8.829, 1.875]], "O": [[6.281, 0.717, 7.273], [3.935, 1.765, 6.272], [7.485, 0.981, 9.766], [8.439, 6.489, 7.602], [10.501, 10.704, 5.222], [1.759, 3.422, 5.978], [9.163, 5.207, 2.338], [9.745, 8.057, 5.37], [2.474, 8.035, 8.957], [2.561, 9.343, 2.906], [4.026, 10.025, 7.613], [3.408, 4.201, 7.921], [1.319, 5.021, 1.204], [2.441, 6.289, 5.785], [10.471, 2.091, 3.608], [7.497, 6.521, 5.01], [6.88, 6.1, 10.638], [1.344, 1.538, 1.472], [2.383, 0.943, 3.968], [5.338, 4.05, 9.548], [5.095, 4.827, 1.754], [3.193, 3.131, 0.732], [10.094, 6.47, 10.372], [10.241, 2.892, 0.387], [3.126, 10.421, 10.441], [5.597, 0.53, 0.731], [3.578, 5.522, 10.671], [0.156, 9.118, 0.328], [1.366, 1.508, 7.638], [0.408, 5.443, 7.608], [2.4, 4.198, 3.165], [9.345, 1.49, 7.493], [4.868, 2.283, 2.898], [7.48, 8.863, 7.153], [4.693, 4.876, 4.787], [7.177, 3.088, 1.193], [5.29, 8.765, 10.14], [5.058, 6.568, 7.921], [0.506, 7.333, 2.653], [4.589, 10.225, 4.84], [6.323, 4.355, 6.77], [1.562, 3.731, 9.756], [5.151, 8.532, 2.422], [0.09, 10.273, 2.629], [10.584, 0.496, 9.572], [1.948, 9.23, 5.75], [9.39, 3.949, 6.199], [6.977, 4.069, 3.881], [8.917, 4.043, 8.89], [0.206, 5.297, 4.415], [7.25, 9.279, 3.868], [4.647, 7.63, 4.967], [2.588, 7.988, 0.799], [10.679, 9.356, 7.694], [3.075, 6.45, 2.896], [8.261, 8.894, 10.003], [3.648, 1.933, 9.024], [8.12, 0.384, 1.678], [8.639, 8.127, 1.618], [8.182, 1.808, 4.964]], "Y": [[9.187, 7.092, 3.389], [6.838, 9.253, 1.142], [5.169, 0.353, 9.28], [9.157, 3.788, 3.968], [1.395, 6.085, 9.808], [3.521, 7.905, 7.01], [3.618, 1.083, 1.486], [10.761, 1.912, 5.92], [10.56, 2.597, 8.997], [6.841, 7.493, 8.873], [1.547, 10.35, 8.713], [10.138, 0.518, 0.77], [8.722, 0.072, 3.916], [7.553, 2.502, 6.933], [8.731, 10.357, 8.322], [8.706, 4.748, 0.267], [3.527, 2.966, 4.497]]}}, "structure_relaxed_by_dft": {"cubic_cell_side_angstrom": 10.79, "positions_angstrom": {"Al": [[3.667, 6.216, 4.54], [5.596, 8.862, 4.13], [2.797, 10.086, 4.497], [1.22, 3.245, 0.722], [3.247, 4.796, 1.631], [9.446, 5.098, 7.579], [7.119, 1.443, 0.622], [6.037, 3.518, 2.511], [9.558, 8.04, 0.098], [3.472, 3.597, 9.735], [8.245, 7.585, 6.229], [3.504, 8.685, 10.252], [1.132, 5.107, 5.989], [0.155, 9.18, 5.973], [4.827, 0.281, 6.41], [0.873, 0.978, 3.096], [5.38, 5.254, 0.057], [2.821, 2.543, 7.424], [6.388, 5.118, 5.156], [5.061, 4.812, 7.914], [1.147, 5.645, 2.924], [3.519, 8.006, 2.251], [1.02, 8.815, 1.862]], "O": [[6.28, 0.719, 7.276], [3.939, 1.775, 6.268], [7.514, 0.978, 9.771], [8.43, 6.485, 7.585], [10.5, 10.684, 5.203], [1.762, 3.423, 5.982], [9.169, 5.201, 2.339], [9.723, 8.056, 5.365], [2.477, 8.019, 8.944], [2.558, 9.338, 2.905], [4.011, 10.027, 7.601], [3.402, 4.208, 7.925], [1.316, 5.022, 1.202], [2.443, 6.283, 5.778], [10.445, 2.074, 3.589], [7.48, 6.511, 5.002], [6.875, 6.11, 10.637], [1.345, 1.537, 1.47], [2.357, 0.941, 3.996], [5.336, 4.058, 9.547], [5.09, 4.819, 1.761], [3.189, 3.138, 0.741], [10.075, 6.454, 10.355], [10.232, 2.892, 0.396], [3.128, 10.407, 10.434], [5.591, 0.543, 0.717], [3.578, 5.522, 10.67], [0.166, 9.1, 0.31], [1.369, 1.509, 7.634], [0.409, 5.44, 7.607], [2.379, 4.199, 3.17], [9.35, 1.481, 7.481], [4.861, 2.264, 2.895], [7.459, 8.859, 7.143], [4.682, 4.866, 4.774], [7.172, 3.09, 1.203], [5.29, 8.761, 10.122], [5.057, 6.568, 7.91], [0.507, 7.324, 2.651], [4.583, 10.223, 4.834], [6.313, 4.348, 6.765], [1.564, 3.721, 9.752], [5.145, 8.55, 2.408], [0.093, 10.255, 2.61], [10.576, 0.492, 9.561], [1.944, 9.205, 5.745], [9.391, 3.94, 6.202], [6.967, 4.055, 3.888], [8.907, 4.038, 8.881], [0.199, 5.294, 4.425], [7.254, 9.248, 3.868], [4.637, 7.628, 4.943], [2.584, 7.987, 0.798], [10.673, 9.343, 7.684], [3.087, 6.438, 2.877], [8.258, 8.881, 9.989], [3.651, 1.939, 9.023], [8.107, 0.387, 1.686], [8.641, 8.129, 1.611], [8.178, 1.801, 4.971]], "Y": [[9.173, 7.093, 3.384], [6.837, 9.245, 1.124], [5.165, 0.347, 9.273], [9.145, 3.781, 3.965], [1.388, 6.085, 9.793], [3.522, 7.902, 6.999], [3.613, 1.075, 1.472], [10.76, 1.898, 5.905], [10.552, 2.591, 8.988], [6.84, 7.486, 8.864], [1.552, 10.339, 8.707], [10.123, 0.519, 0.768], [8.71, 0.069, 3.91], [7.554, 2.503, 6.94], [8.728, 10.349, 8.314], [8.703, 4.735, 0.272], [3.51, 2.955, 4.488]]}}, "run_times": ["melt and quench on the learned potential PET-MAD-S 1.6 (with VASP's single points, to correct its pressure), 6 runs (100 atoms): 6,249 to 8,430 s each on 4 vCPUs (AMD EPYC).", "r²SCAN+rVV10 relaxation in VASP, 6 runs (100 atoms): 242 to 537 s each on 16 vCPUs (AMD EPYC, Intel Xeon).", "r²SCAN response to a field in VASP, 4 runs (100 atoms): 1,150 to 1,822 s each on 16 vCPUs (AMD EPYC, Intel Xeon).", "r²SCAN+rVV10 force constants in VASP, 4 runs (100 atoms): 455 to 550 s each on 16 vCPUs (AMD EPYC, Intel Xeon).", "r²SCAN+rVV10 elastic constants in VASP, 6 runs (100 atoms): 801 to 1,036 s each on 16 vCPUs (AMD EPYC, Intel Xeon).", "HSE06 levels in VASP, 4 runs (100 atoms): 173 to 288 s each on 16 vCPUs (AMD EPYC, Intel Xeon).", "r²SCAN optical spectrum in VASP, 4 runs (100 atoms): 655 to 1,086 s each on 16 vCPUs (AMD EPYC)."]}